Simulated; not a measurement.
{"formula": "C2H6ClCuSe", "space_group": "P2_1/c", "property": "orbital make-up of the electronic states", "method": {"name": "r²SCAN+rVV10, with Löwdin's projections of the states", "program": "our DFT code", "known_error": "In our tests on 61 crystals, our DFT code and VASP agreed within 0.05 eV on a centre and 1 point on a share nine times in ten, but another choice of orbitals often changes a share by 10 to 60% of itself, and typically moves a centre by 0.1 eV, or by 0.3 for an early metal's d and 0.7 for a metal's p."}, "notes": ["Our DFT code projects the states on free atoms' orbitals, made orthogonal by Löwdin's method, and our own script averages over energy, so counts and shares are approximate.", "A shell's centre is the mean energy of the middle 80% of its filled states, over all its element's atoms, and its marks are the means around their 10% and 90% points. Its count includes its share of the bonds, so a formally empty shell has one too.", "Energies are from the valence-band top, and states are counted down to −12 eV, or −17 for C 2p, Se 4p and Cl 3p. A shell may have gaps between its marks, so its centre is a mean and needn't be a level. Weight in a distant band can pull a mark far out, and the centre too.", "The shares of the highest filled and the lowest empty state are means over any states that are degenerate with them. Those within 0.3 eV can differ, since a flatter band nearby can outweigh that state.", "The rest of the states lies in shells that aren't named, such as most elements' outer s, or in no orbital, as between the atoms. Most metals' empty p shells aren't projected on, so their neighbours' counts and shares take in part of that weight.", "These states are calculated without spin–orbit coupling, which would split Se 4p.", "The remaining notes are on the crystal's structure and ground state.", "r²SCAN binds monovalent Cu in halides too weakly against divalent Cu and the metal, by 0.3 to 0.5 eV for each Cu atom in our tests against measurement. So it makes the real CuCl, CuBr and CuI unstable, and halides with less Cu too stable.", "r²SCAN+rVV10 puts Cu's and Ag's filled d levels too high, so such a compound's gap is typically 0.6 to 1.1 eV too narrow, and can close."], "structure": {"cell": {"a": 7.011, "b": 6.712, "c": 10.865, "beta": 93.98}, "sites": [["Cu", "4e", -0.0041, 0.053, 0.1214], ["C", "4e", 0.2291, 0.1191, 0.3947], ["C", "4e", 0.382, 0.125, 0.7065], ["H", "4e", 0.109, 0.0967, 0.4514], ["H", "4e", 0.2769, 0.5221, 0.859], ["H", "4e", 0.3553, 0.5038, 0.1469], ["H", "4e", 0.3436, 0.1999, 0.4458], ["H", "4e", 0.4457, 0.2467, 0.6572], ["H", "4e", 0.4695, 0.0847, 0.7895], ["Se", "4e", 0.1338, 0.2096, 0.7589], ["Cl", "4e", 0.2381, 0.6314, 0.5299]], "relaxed_in": "r²SCAN+rVV10", "starting_structure": "a calculated one from the Materials Project"}, "values": {"filled_shells": {"Cu 3d": {"electrons_per_atom": 9.8, "centre_eV": -1.25, "lower_mark_eV": -3.4, "upper_mark_eV": -0.3}, "C 2p": {"electrons_per_atom": 3.4, "centre_eV": null, "lower_mark_eV": null, "upper_mark_eV": -4.4}, "H 1s": {"electrons_per_atom": 0.6, "centre_eV": -6.35, "lower_mark_eV": -8.7, "upper_mark_eV": -4.4}, "Se 4p": {"electrons_per_atom": 4.0, "centre_eV": null, "lower_mark_eV": null, "upper_mark_eV": -1.4}, "Cl 3p": {"electrons_per_atom": 5.7, "centre_eV": -3.43, "lower_mark_eV": -4.8, "upper_mark_eV": -1.0}}, "shares_within_0.3_eV_of_the_valence_band_top_percent": {"Cu 3d": 63, "Se 4p": 17, "Cl 3p": 15, "H 1s": 1, "C 2p": 1, "the rest": 3}, "shares_within_0.3_eV_of_the_conduction_band_bottom_percent": {"Se 4p": 32, "C 2p": 17, "H 1s": 8, "Cu 3d": 3, "Cl 3p": 2, "the rest": 37}, "shares_of_the_highest_filled_state_percent": {"Cu 3d": 64, "Cl 3p": 23, "Se 4p": 11, "H 1s": 1, "C 2p": 1, "the rest": 2}, "shares_of_the_lowest_empty_state_percent": {"Se 4p": 35, "C 2p": 15, "H 1s": 8, "Cu 3d": 4, "Cl 3p": 2, "the rest": 36}}, "ground_state": {"method": "r²SCAN+rVV10", "program": "our DFT code", "energy_above_hull_meV_per_atom": 66, "magnetic_order": "none"}, "notes_on_the_results": {"notes": ["Part of C 2p lies far down, among the s bands, which pull its lower mark down to −8.2 eV, and can pull its centre too, which comes out at −6.21 eV, so neither is given as a value.", "Part of Se 4p lies far down, among the s bands, which pull its lower mark down to −8.9 eV, and can pull its centre too, which comes out at −4.68 eV, so neither is given as a value."]}, "run_times": {"this_property": ["Our DFT code, r²SCAN+rVV10 single point with density of states (44 atoms, 48 k-points, 360-point k-mesh for the density of states): 76 s on 16 vCPUs (AMD EPYC)."]}}